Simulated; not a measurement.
{"formula": "CdAl4Sb4S", "space_group": "R3m", "property": "vacancy", "of": {"defect": "Al vacancy", "site": ["Al", "3a", 0, 0, 0.7948], "charge": 0}, "method": {"name": "r²SCAN+rVV10 supercell, relaxed in a fixed cell", "program": "dft", "known_error": "In 25 pure metals the vacancy's energy was 0.3 eV from the measured one on average and up to 1.1 eV off, and five vacancies other than O's in compounds with a gap were 0.2 to 1.1 eV too low; no alloy or metallic compound was checked, and of magnetic compounds only two oxides, whose O vacancies were 0.3 and 0.9 eV too high."}, "notes": ["It is in a supercell of 70 atoms that repeats every 11.4 Å.", "In the compound the chemical potential of Al is at most its element's, and wherever it is lower, the vacancy costs less by as much.", "This functional tends to spread holes that may really be localised, with a distortion and a deep level, and no starting structure was made to localise a single one.", "Only the neutral defect was calculated, though in a crystal with a gap a charged one may cost less.", "An element's sites are numbered in the order in which the structure lists them.", "The values leave out spin–orbit coupling.", "The remaining notes are on the crystal's structure and ground state.", "Without spin–orbit coupling, a narrow gap in r²SCAN+rVV10 of a compound of Sb, Te, Hg or Tl can be too wide as well as too narrow.", "With spin–orbit coupling a gap in r²SCAN+rVV10 is usually too narrow, so it needn't be nearer the real one than the gap without."], "values": {"formation_energy_with_its_atom_put_in_its_element_eV": 3.11, "the_same_with_no_atom_moved_eV": 3.55, "element_as": "fcc Al (space group Fm-3m)", "change_of_net_moment_muB": null}, "structure": {"cell": {"a": 4.325, "c": 52.529}, "sites": [["Cd", "3a", 0, 0, 0], ["Al", "3a", 0, 0, 0.1961], ["Al", "3a", 0, 0, 0.3936], ["Al", "3a", 0, 0, 0.5973], ["Al", "3a", 0, 0, 0.7948], ["Sb", "3a", 0, 0, 0.1452], ["Sb", "3a", 0, 0, 0.5465], ["Sb", "3a", 0, 0, 0.744], ["Sb", "3a", 0, 0, 0.9475], ["S", "3a", 0, 0, 0.3504]], "relaxed_in": "r²SCAN+rVV10", "starting_structure": "a calculated one, made by putting other elements into a structure from the Materials Project or the Crystallography Open Database and relaxing it with the learned potential PET-OMat"}, "ground_state": {"method": "r²SCAN+rVV10", "program": "dft", "energy_above_hull_meV_per_atom": 16, "magnetic_order": "none"}, "notes_on_the_results": {"notes": ["Of the sites that DFT relaxed, the cheapest is Al4.", "Relaxing moves the nearest atoms: 4 Sb by 0.28 Å inwards on average.", "It has no moment in this cell, where both spins share an odd number of electrons equally, though a lone vacancy would have at least one unpaired. The crystal's gap in r²SCAN+rVV10 is 0.99 eV, and the vacancy leaves 3.0 holes in the valence band or near it. Electrons or holes crowd the band of so small a cell, and an estimate of that, 0.10 eV, has been taken off the energy.", "A learned potential (PET-OMat) gave DFT its first guesses, and found no other low minimum by pushing the atoms around this vacancy. From the undistorted crystal, DFT reached the same energy. 12 further starting structures for DFT, on three of the sites, had a new bond between two of the vacancy's anions, or one anion moved into the empty site. Those gave no clearly lower form. Also relaxed: Al1 from its first guess, 0.05 eV higher (its largest move is Sb's 0.30 Å); Al3 from its first guess, 0.11 eV higher (its largest move is Sb's 0.35 Å); Al3 from a starting structure with an anion in the empty site, 0.15 eV higher (its largest move is Cd's 2.71 Å and its shortest new contact is Al–Cd at 2.65 Å); Al2, 0.21 eV higher; Al1 from a starting structure with an anion in the empty site, 0.64 eV higher; Al3 from a starting structure with an anion in the empty site, 0.66 eV higher; Al1 from a starting structure with an anion in the empty site, 0.76 eV higher; Al4 from a starting structure with an anion in the empty site, 0.80 eV higher; Al4 from a starting structure with an anion in the empty site, 0.84 eV higher."]}, "run_times": {"this_property": ["The learned potential PET-OMat, relaxations of a supercell with a vacancy (69 atoms, 4 defect positions): 57 s on 16 vCPUs (AMD EPYC).", "r²SCAN+rVV10 relaxation in a fixed cell, 31 runs (8 k-points): from 49 s (70 atoms, 5 steps) to 7.8 min (69 atoms, spin-polarised, 10 steps) on 16 vCPUs (AMD EPYC), summing to 69 min.", "r²SCAN+rVV10 single point, 53 runs: from 14 s (10 atoms, 168 k-points) to 4.4 min (69 atoms, 24 k-points, spin-polarised) on 16 vCPUs (AMD EPYC), summing to 89 min.", "r²SCAN+rVV10 single point (10 atoms, 56 k-points): 19 s on 4 vCPUs (AMD EPYC).", "Together these used 42 vCPU-hours.", "Its runs, timed or not, include those on the perfect crystal, but not any shared ones behind its element's energy."]}}